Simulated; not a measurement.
{"formula": "CeAg3Br2Cl6", "space_group": "C2/m", "property": "optical response and colour of a metal", "method": {"name": "r²SCAN+rVV10", "program": "dft", "known_error": "In our tests on 21 metals, its reflectance near 633 nm missed the measured one by 4 percentage points in the median, but by 19 to 28 in copper, TiN and AuAl₂, and in an earlier test by 38 in VN."}, "notes": ["The spectrum is that of independent particles, without local fields or spin–orbit coupling. The free electrons' damping isn't calculated, but taken as 0.1 eV. The transitions between bands are smeared by 0.1 eV, and their lifetimes, which would smooth peaks and dips, are left out.", "A reflectance is a flat surface's at normal incidence, and the colour is that of its mirror reflection in daylight. They and ε are means over polarisations. The film is free-standing and has that mean ε, and the sunlight is AM1.5G. The sphere is far smaller than the wavelength, and a value for a range is a mean over photon energy. The dip is the lowest clear local minimum from 390 to 750 nm, and its place is only rough.", "The lowest plasmon is taken as the first energy at which ε₁ rises through zero with an ε₂ under 2, or under 5 if that zero is sharp. The strongest peak of energy loss can lie far higher. Over 8 eV ε₁ often grazes zero, so the plasmon can be many eV wide, and another zero could have counted. Its energy hasn't been tested against measurement.", "The remaining notes are on the crystal's structure and ground state.", "r²SCAN leaves the 4f electron of trivalent Ce at the Fermi level, which can make an insulator a metal. A partly filled 4f shell has several states in r²SCAN, and a calculation can end in one that is up to 0.1 eV per atom above the lowest."], "caution": "The crystal's structure or ground state is in some doubt; see the notes after the results.", "values": {"unscreened_plasma_energy_of_free_electrons_eV": 1.28, "least_unscreened_plasma_energy_over_polarisations_eV": 1.05, "polarisation_of_plasmon_and_onset": "in the direction in which the crystal conducts best", "lowest_plasmon_eV": 15.51, "interband_onset_eV": null, "reflectance_percent": {"450 nm": 10, "550 nm": 10, "633 nm": 11, "650 nm": 11}, "permittivity_at_633_nm": {"ε1": 2.8, "ε2": 1.9}, "dip_in_reflectance": {"wavelength_nm": 470, "reflectance_percent": 9}, "interband_ε2": {"0.5 eV": 2.6, "0.75 eV": 5.6, "1 eV": 4.5, "1.25 eV": 3.9, "1.5 eV": 2.8, "2 eV": 1.9, "3 eV": 1.2, "5 eV": 1.6}, "colour_CIELAB": {"L*": 39, "a*": 2, "b*": 2, "C*": 3}, "sunlight_absorbed_by_an_opaque_piece_percent": 84, "daylight_through_a_10_nm_film_percent": 83, "width_of_hyperbolic_range_eV": 0.08, "absorption_of_a_small_sphere_in_water_um2_per_um3": {"400 to 700 nm": 8.5, "700 to 1350 nm": 11}, "mean_interband_ε2_from_800_to_2500_nm": 4.1}, "structure": {"cell": {"a": 13.289, "b": 7.709, "c": 6.048, "beta": 92.72}, "sites": [["Ag", "2a", 0, 0, 0], ["Ag", "4f", 0.25, 0.25, 0.5], ["Ce", "2d", 0, 0.5, 0.5], ["Br", "4i", 0.1704, 0, 0.241], ["Cl", "4i", 0.3463, 0, 0.7592], ["Cl", "8j", 0.0846, 0.2508, 0.7495]], "relaxed_in": "r²SCAN+rVV10", "starting_structure": "a calculated one from the Alexandria database"}, "ground_state": {"method": "r²SCAN+rVV10", "program": "dft", "energy_above_hull_meV_per_atom": 33, "magnetic_order": "none"}, "notes_on_the_results": {"notes": ["The free electrons' plasma energy is 1.28 eV (1.6 at 33° from a, 1.2 at 30° from c and 1.0 along b). The plasmon is given for light polarised in the direction in which the crystal conducts best. That polarisation's ε₁ first rises through zero at 0.67 eV, but with an ε₂ of 5.9 that is too damped to count as a plasmon. The lowest zero that is sharp, or has little loss, is the plasmon at 15.51 eV.", "Up to 8 eV, the mean ε₂ of the transitions between bands has a local peak of 5.9 at 0.8 eV. For light polarised in the direction in which the crystal conducts best, the ε₂ of the transitions between bands is already over 1 at 0.3 eV, the lowest energy that is looked at, so no onset is given. But it falls under 1 higher up. Counting only energies below 5 eV, it stays there longest from 3.56 eV, and that stretch ends at 4.07 eV. A clear window, in which it stays under 1 just above the plasmon, is looked for only where the plasmon lies under 5 eV.", "At 633 nm, depending on the polarisation, the reflectance runs from 9 to 13%, a contrast of 5 points by the unrounded values.", "Between 0.5 and 5 eV, a small sphere of it in water absorbs with its most prominent peak at 1.51 eV, where its cross-section for each volume is 13 μm² per μm³ and ε is −0.07 + 3.0i for the polarisation that absorbs most. The sphere's plasmon needs ε₁ near −3.5 and a small ε₂.", "From 0.49 eV to 0.57 eV the crystal is hyperbolic: ε₁ is negative for one polarisation and positive for another, and in both larger in size than ε₂. The loss matters least at 0.52 eV, where ε is −9.4 + 6.0i at 18° from a and 3.5 + 2.2i along b. Its lower end is set by the positive ε₁, and just beyond it ε is 2.0 + 2.2i along b. Its upper end is set by the negative ε₁, and just beyond it ε is −4.4 + 5.0i at 19° from a.", "r²SCAN+rVV10 puts the filled d bands of Ag too high, so any transitions from them begin too low, in a true metal by some tenths of an eV. Correlation, which makes the electrons of a narrow f band heavier, is left out, so the real plasma energies are probably lower. r²SCAN+rVV10 misplaces the f levels of Ce, so the transitions from or to them are unreliable.", "The remaining notes are on the crystal's structure and ground state.", "By the formula's charges, there are holes on its Ag or its anions, which r²SCAN+rVV10 may spread too far. So the real crystal may have moments or a gap, as most other salts with such holes do in our calculations."]}, "run_times": {"this_property": ["r²SCAN+rVV10 single point with independent-particle optics (12 atoms, 192 k-points, 161 bands, k·p interpolation between the k-points): 56 s on 16 vCPUs (Intel Xeon)."]}}